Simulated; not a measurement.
{"fragment": "MoCl5", "formula": "MoCl5", "covered_by": "Cl*, 6 in the cell, or 5.3 a nm²", "face": "Mo(110)", "about": "Part of a network of reactions for the thermal atomic layer deposition of Mo on itself. The slab was cut from the crystal at rev-vdW-DF2's lattice (a = 3.149 Å), and is 6.7 Å thick, with its lowest 50% of atoms held. In rev-vdW-DF2's tests of this slab with Cl, CO and an adatom, a finer k-mesh than the energies' moved an energy of adsorption by up to 0.03 eV (1.5%), a wider cell (where the site was the same) by 0.02 eV (0.8%), and more held layers by 0.02 eV (0.9%), where the percentages are of those energies' mean size. ", "method": "Plane-wave PAW DFT in our DFT code. rev-vdW-DF2 made the structures and vibrations, from starts that learned potentials proposed, and r²SCAN+rVV10, optB88-vdW and RPBE are single points on those structures. optB88-vdW is close kin to rev-vdW-DF2, so their agreement shows little. RPBE has no dispersion, so it binds large fragments too weakly, to the slab and to each other. A star marks what is adsorbed. Energies are electronic, with no zero-point energy unless they say so. PET-MAD ran with D3 dispersion. The slab is Mo64, with its lowest 32 atoms held, in a cell of 1.12 nm² by 25 Å, with a dipole correction. Its k-mesh is 2×2 shifted for structures and 3×3 for energies, which are extrapolated from a Gaussian smearing of 0.2 eV. Each energy had a search for lower electronic states. rev-vdW-DF2's also tested for a magnet, and the other methods have spin only where it found one. In a bond or a structure the slab's atoms are marked (s) and the layer's (l), and z is from the slab's highest atom under the layer alone. Atoms count as bonded within 1.22 times the sum of their covalent radii plus 0.1 Å, and hollows of different stacking aren't told apart. Wavenumbers are with the slab held still, so by the reduced mass the stretch of a bond to one of its atoms is too low, by up to about half where that atom is much the lighter. The layer is held still too, so the stretch of a heavy atom's bond to one of its light atoms can be several times too low. The layer's copies are spectators, and whatever the equation names is added to them. Every structure has that same count, which stay whole on the slab but are arranged anew, and its energy is taken against the layer alone, as its own search arranged it, which needn't be the lowest way. What is added can squeeze the spectators into the rest of a small cell, which can cost more than on a wide face at this coverage. Only a metal atom that is added, bare or in a complex, may bond to spectators, and not if one of its ligands is their like. Any other bond to one counts as another species, and so as another step. Whether such a layer would form, or last at a process's temperature, isn't tested here.", "the_layer_alone_in_rev-vdW-DF2": {"copies_by_their_bonds": {"Cl to 3 Mo": 6}}, "known_errors": ["Against 9 binding energies of H, O and small molecules on Ru, Rh and Ir, derived from measurements, the mean absolute error was 0.33 eV (29% of the mean size) in rev-vdW-DF2, 0.49 (43%) in r²SCAN+rVV10, 0.33 (29%) in optB88-vdW and 0.29 (25%) in RPBE. In rev-vdW-DF2, all of them were too strong. RPBE's error is mostly that of NH₃ and two alkanes, which it binds too weakly or not at all. In rev-vdW-DF2, 7 differences between them of over 0.2 eV (0.61 on average) were 25% off, and 100% had the right sign. So rev-vdW-DF2 missed our pass mark (0.2 eV and 25%, with differences under 50% off and 85% right in sign). Trends between faces are barely tested. No measured case had a halogen, a precursor or a large ligand, or was on Mo or a compound.", "In all 26 whole reactions that were checked against tabulated enthalpies (of metal halides, carbonyls and RuO₄), all four methods put the way from the gaseous precursor to the film too far uphill, by a mean 1.6 to 1.9 eV a molecule (47% to 57% of the mean size). Their spread doesn't show this error, and how it's shared among the steps is unknown.", "That check is of clean faces. Among spectators only two values were checked, water's binding among O on Ru and CO's barrier to burning among O on Rh (with 0.44 of a layer, against the measured 0.5), and the mean absolute error was 0.18 eV (20% of the mean size) in rev-vdW-DF2, 0.33 (37%) in r²SCAN+rVV10, 0.18 (21%) in optB88-vdW and 0.27 (30%) in RPBE. These are too few for a pass.", "A lower arrangement may exist. A fragment that is no step's reactant has seldom had such a start.", "Of 161 random states and tops on covered faces, a search twice as long from another seed found one lower by over 0.1 eV for 29 (18%), by 1.12 eV at most, and only a higher one for 25. It found one for 1 of the 2 that had none.", "In 14 random cases with no spin in the narrower cells, VASP's r²SCAN+rVV10 gave the saddles' heights over their two ends within 0.008 eV of this program's on average (1.0% of their mean size), and 0.04 eV at worst."], "search": "The learned potential PET-MAD relaxed 56 starts, and then 32 changes to the lowest. The starts brought the free molecule down onto the layer or into a hole in it, or took its poses from the clean face, so a lower form may lie behind a barrier. Some were set aside, as it broke up (8 starts); it bonded to a spectator (2 starts). Another learned potential relaxed the lowest again. DFT relaxed 5 of the proposed structures.", "reaction": "MoCl5(g) → MoCl5*", "its_energy_eV": {"covered": {"rev-vdW-DF2": -4.6, "r²SCAN+rVV10": -5.12, "optB88-vdW": -4.45, "RPBE": -1.87, "range": "3.25 eV, 81% of their mean size (0.67 eV without RPBE)", "signs": "agree"}, "clean": {"rev-vdW-DF2": -6.33, "r²SCAN+rVV10": -6.95, "optB88-vdW": -6.17, "RPBE": -4.09}}, "rise_from_the_clean_face_eV": {"rev-vdW-DF2": 1.74, "r²SCAN+rVV10": 1.83, "optB88-vdW": 1.72, "RPBE": 2.22, "range": "0.50 eV, 27% of their mean size (0.11 eV without RPBE)", "signs": "agree"}, "in_rev-vdW-DF2": {"bonded": "Mo to 4 Mo; Cl to 1 Mo (×2); Cl to 2 Mo (×2)", "bonded_on_the_clean_face": "Mo to 4 Mo; Cl to 3 Mo (×4)", "bonds_to_the_slab_Å": {"Mo1–Mo(s)": [2.74, 2.74, 2.9, 3.21], "Cl2–Mo(s)": [2.45], "Cl3–Mo(s)": [2.48, 2.77], "Cl4–Mo(s)": [2.48, 2.77], "Cl5–Mo(s)": [2.45]}, "own_bonds_Å": {"Mo1–Cl2": 2.44, "Mo1–Cl3": 2.47, "Mo1–Cl4": 2.47, "Mo1–Cl5": 2.43, "Mo1–Cl6": 2.39}, "bader_charge_e": -1.5, "bader_charges_e": {"Mo1": 1.14, "Cl2": -0.52, "Cl3": -0.53, "Cl4": -0.53, "Cl5": -0.53, "Cl6": -0.54}, "work_function_eV": {"the_layer_alone": 4.61, "with_it": 5.56}, "moment_of_the_cell_μB": 0.58, "wavenumbers_cm-1": "37 69 80 120 122 126 139 156 175 201 208 227 242 258 273 274 300 326", "to_the_nearest_spectators_Å": ["Cl5–Cl(l) 3.04", "Cl4–Cl(l) 3.26", "Cl3–Cl(l) 3.26"], "structure_Å": "Mo1 0.00 0.00 2.12; Cl2 -1.99 1.41 2.29; Cl3 1.20 2.16 2.17; Cl4 -1.64 -1.85 2.17; Cl5 1.96 -1.38 2.48; Cl6 -0.06 0.04 4.51; Mo(s) 1.99 -1.41 0.03; Mo(s) 1.20 1.11 -0.08; Mo(s) -0.65 -1.50 -0.08; Mo(s) -1.53 1.08 -0.09; Mo(s) 0.33 3.61 -0.02; Mo(s) -3.30 -1.51 -0.02; Cl(l) 4.37 -3.09 1.75; Cl(l) -0.88 -5.00 1.81; Cl(l) 4.42 2.49 1.81"}, "doubts": ["Some of these results are doubtful; see the notes after them."], "notes_on_the_results": {"doubts": ["On PET-MAD 10 of 56 starts of MoCl5* broke up, so it may split where it reaches the slab, as most of those starts put it in a ready hole in the layer. Its state is only the lowest that stayed whole.", "In rev-vdW-DF2 2 of 4 starts of MoCl5* on the clean face didn't stay as they were. The lowest of those became MoCl* + 4 Cl*, 1.61 eV below the given state, which may be short-lived.", "On PET-MAD 62 of 64 starts of MoCl5* on the clean face broke up, so it may split as it lands. Its state is only the lowest that stayed whole."]}, "run_times": ["a search for a fragment's layers with the learned potential PET-MAD (80 atoms): 1,005 s on 16 vCPUs (AMD EPYC).", "anneals by molecular dynamics, and relaxations with a learned potential, and not DFT (70 atoms): 75 s on one shared H100.", "relaxations with a learned potential, and not DFT, 2 runs (70 to 76 atoms): 1 to 3 s each on one shared H100.", "rev-vdW-DF2 relaxation of a slab in our DFT code, 10 runs (70 to 76 atoms): 36 to 234 s each on 16 vCPUs (AMD EPYC).", "rev-vdW-DF2 single point on a slab in our DFT code, with a search for lower electronic states, 8 runs (70 to 76 atoms): 19 to 299 s each on 16 vCPUs (AMD EPYC).", "a search for a fragment's poses with the learned potential PET-MAD (70 atoms): 334 s on 16 vCPUs (AMD EPYC).", "a search for a fragment's poses among spectators with the learned potential PET-MAD, 2 runs (76 atoms): 489 to 531 s each on 16 vCPUs (AMD EPYC).", "r²SCAN+rVV10 single point on a slab in our DFT code, with a search for lower electronic states, 4 runs (70 to 76 atoms): 121 to 289 s each on 16 vCPUs (AMD EPYC).", "optB88-vdW single point on a slab in our DFT code, with a search for lower electronic states, 4 runs (70 to 76 atoms): 42 to 275 s each on 16 vCPUs (AMD EPYC).", "RPBE single point on a slab in our DFT code, with a search for lower electronic states, 4 runs (70 to 76 atoms): 31 to 228 s each on 16 vCPUs (AMD EPYC).", "rev-vdW-DF2 force constants of an adsorbate by finite differences in our DFT code (76 atoms): 888 s on 16 vCPUs (AMD EPYC).", "rev-vdW-DF2 relaxation with a molecule's height held in our DFT code, with the learned potential PET-MAD choosing the steps (76 atoms): 233 s on 16 vCPUs (AMD EPYC)."]}